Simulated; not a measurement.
{"formula": "Ni3PaO6", "space_group": "R3", "property": "magnetic ground state among collinear orders", "method": {"name": "r²SCAN+U (U = 2.4 eV on Ni)", "program": "dft", "known_error": "On oxides and halides with a U in our tests, it told rightly whether a magnet has a net moment or is an antiferromagnet in 158 of 184, missed measured ordered moments by 0.3 μB on average, and gave an order to 10 of 11 that really have none."}, "notes": ["The moments are spins alone, and a site's is that within a sphere whose radius is about 0.4 of its atom's shortest bond.", "A label such as Ni1 counts that element's sites, in the structure's order.", "The values with spin–orbit coupling rest on a further run, with no atom moved and the spins started along c. All the others leave it out.", "Few compounds of Pa have been made, so a missing competing phase is likelier than usual.", "In our tests on oxides of divalent Mn or Ni, the gap in r²SCAN with a U was mostly too narrow, by up to 1.8 eV."], "caution": "Some of these results are doubtful; see the notes after them.", "values": {"magnetic_order": "antiferromagnetic", "kind_of_order_is_decided_in_this_method": true, "net_moment_μB_per_formula_unit": 0.0, "site_moments_μB": {"Ni1": [1.58, -1.58], "Ni2": [1.69, -1.69], "Ni3": [1.19, -1.19], "O1": [0.07, -0.07, 0.0], "O2": 0.0}, "with_spin_orbit": {"sizes_of_spin_moments_μB": {"Ni": {"from": 1.19, "to": 1.69}}}, "without_it_on_the_same_k_points": {"sizes_of_spin_moments_μB": {"Ni": {"from": 1.19, "to": 1.69}}}, "list_of_orders": [{"order": "parallel spins", "energy_meV_per_magnetic_atom": 0}, {"order": "spins opposed in all of the Ni1–Ni2 pairs at 2.79 Å, all of the Ni2–Ni3 pairs at 3.05 Å, all of the Ni1–Ni2 pairs at 3.54 Å, none of the Ni1–Ni3 pairs at 3.77 Å and none at 3.84 Å", "energy_meV_per_magnetic_atom": 1.3}, {"order": "the ground state's order (spins opposed in none of the Ni1–Ni2 pairs at 2.79 Å, 1/3 of the Ni2–Ni3 pairs at 3.05 Å, 2/3 of the Ni1–Ni2 pairs at 3.54 Å, 1/3 of the Ni1–Ni3 pairs at 3.77 Å and 1/3 at 3.84 Å)", "energy_meV_per_magnetic_atom": 20}, {"order": "spins opposed in none of the Ni1–Ni2 pairs at 2.79 Å, all of the Ni2–Ni3 pairs at 3.05 Å, all of the Ni1–Ni2 pairs at 3.54 Å, none of the Ni1–Ni3 pairs at 3.77 Å and all at 3.84 Å", "energy_meV_per_magnetic_atom": 52}]}, "structure": {"cell": {"a": 5.223, "c": 13.96}, "sites": [["Ni", "3a", 0, 0, 0], ["Ni", "3a", 0, 0, 0.2015], ["Ni", "3a", 0, 0, 0.5067], ["Pa", "3a", 0, 0, 0.7125], ["O", "9b", 0.0131, 0.706, 0.5985], ["O", "9b", 0.014, 0.3919, 0.7685]], "relaxed_in": "r²SCAN+U (U = 2.4 eV on Ni)", "starting_structure": "a calculated one from the Alexandria database"}, "ground_state": {"method": "r²SCAN+U", "program": "dft", "energy_above_hull_meV_per_atom": 118}, "notes_on_the_results": {"notes": ["By their coarse meshes of k-points, the list's energies can be several meV off.", "Spins are parallel out to 2.81 Å, and opposed in 1/3 of the Ni2–Ni3 pairs at 3.04 Å and in 2/3 of the Ni1–Ni2 pairs at 3.53 Å. The spins form (012) layers 1.5 to 2.3 Å apart, two up and two down. The pairs that O bridges at over 140° are Ni–O–Ni at 3.87 Å (144°), 1/3 opposed.", "This is the lowest state found from 18 collinear starts. The list's distances and energies, per Ni, are from rougher runs with fewer k-points, on the structure relaxed from parallel spins. With the two compared states relaxed and with the full k-points, this state lies 8.8 meV per Ni below parallel spins. The list leaves out further states, from +22 up.", "In its magnetic order, a distortion strains the crystal by up to 2.8% and shifts atoms by up to 0.08 Å, which is averaged out in the structure that is given. Before that averaging, Ni3 has 6 O at 1.91 to 2.18 Å; Ni2 has 6 O at 2.04 to 2.14 Å; Ni1 has 6 O at 2.00 to 2.14 Å.", "The electrons with a U may settle in several states, and this is the lowest that a search found in this cell."]}}